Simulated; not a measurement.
{"formula": "TlAgTe", "space_group": "Pnma", "property": "point defect", "of": {"defect": "N on Te's site"}, "method": {"name": "HSE06 supercell at one k-point, with the atoms held where r²SCAN+rVV10 left them after a search in PBEsol, and corrected for its size", "program": "VASP 6.6.1, with our DFT code for the band gap and the permittivities, our DFT code for the step to the valence-band top, and pydefect 0.10.1 for the correction", "known_error": "Only two deep acceptors' levels were checked, which were 0.06 and 0.13 eV deeper than measured. Any check of this hybrid's levels against measurement, here or in the notes, used r²SCAN's step from the supercell's highest filled level to the valence-band top. None was repeated with the hybrid's own step, which is used here. That step is calculated in our DFT code, and is taken to be the same in VASP. At its one k-point the perfect supercell has relaxed to a structure that differs by 0.09 Å (root mean square) from the crystal's own cell. The band edges are that cell's, and the supercell's may differ, so the levels' places in the gap are less sure."}, "notes": ["Charges from +1 to −1 were calculated, in a supercell of 48 atoms whose images lie 11.7 Å apart. There, at one mean-value k-point, away from Γ, VASP relaxed eleven defect structures with PBEsol, and then, with r²SCAN+rVV10, the best at each charge that the defect held. A relaxation stops, often at its first step in the second functional, once it is predicted to gain under 4 meV more in the first or 8 meV in the second, and that gain is counted. One that runs out of steps may have up to 50 meV left. The size correction (after Kumagai and Oba) uses a static permittivity of 30 to 44 by axis.", "The remaining notes are on the crystal's structure and ground state.", "r²SCAN+rVV10 puts Cu's and Ag's filled d levels too high, so such a compound's gap is typically 0.6 to 1.1 eV too narrow, and can close.", "With spin–orbit coupling a gap in r²SCAN+rVV10 is usually too narrow, so it needn't be nearer the real one than the gap without."], "caution": "Some of these results are doubtful; see the notes after them.", "structure": {"cell": {"a": 8.696, "b": 4.885, "c": 7.823}, "sites": [["Tl", "4c", 0.0144, 0.25, 0.1761], ["Ag", "4c", 0.335, 0.25, 0.916], ["Te", "4c", 0.1842, 0.25, 0.6013]], "relaxed_in": "r²SCAN+rVV10", "starting_structure": "a measured one from the Crystallography Open Database"}, "values": {"host_band_gap_eV": 1.08, "stable_charges": [1, -1], "transition_levels": [{"charges": "+1/-1", "above_valence_band_eV": null, "below_conduction_band_eV": null}]}, "ground_state": {"method": "r²SCAN+rVV10", "program": "our DFT code", "energy_above_hull_meV_per_atom": 0, "magnetic_order": "none"}, "notes_on_the_results": {"notes": ["VASP then ran HSE06 on three of the defect's structures and on the perfect cell, with the atoms held. Those are the states that were stable in r²SCAN or might become so, and the hybrid hasn't tested any other charge. The valence-band top is the perfect cell's highest level, moved by HSE06's own step from its k-point to the true top, and the gap of 1.1 eV is HSE06's by our DFT code. These values leave out spin–orbit coupling, which narrows the ground state's gap by 0.25 eV. The step from the perfect cell's highest filled level to the valence-band top is 0.26 eV, by two HSE06 runs in our DFT code on r²SCAN+rVV10's structures: the perfect supercell at its one k-point, and the crystal's own cell on a k-mesh. Having only one k-point shifts that level, usually downwards through the exact exchange, and counting the step from it cancels that error.", "As the Fermi level rises through the gap, the defect's charge goes from +1 to −1.", "At a charge of −1, it has 3 Ag at 2.12 to 2.30 Å, where Te had 4 Ag at 2.79 to 3.04 Å (of which 1 Ag is now 4.17 Å away), and lies 0.6 Å off the site, and one Ag atom has moved 1.8 Å towards the defect's site. At a charge of +1, it has 1 Te at 2.07 Å, 2 Ag at 2.27 Å and 1 Tl at 2.47 Å, where Te had 4 Ag at 2.79 to 3.04 Å (of which 2 Ag are now 4.34 to 5.69 Å away), and lies 2.4 Å off the site, and 2 Ag atoms have moved 0.8 to 1.0 Å away from the defect's site.", "At a charge of −1 at least one starting structure didn't settle, or rearranged the whole cell, and is left out.", "At a charge of +1 it has moved so far that it is really an interstitial beside a vacancy. Only the nearest neighbours are listed, so longer bonds may be left out.", "With two or more holes, this defect may have a lower structure than the search found, since the atoms around it can then bond or move in more ways than were tried. So the values that this is likeliest to change aren't given, and the others are for the structures that were found."]}, "run_times": {"this_property": ["Our DFT code, r²SCAN single point, 2 runs (12 atoms): 9 s (45 k-points) and 13 s (128 k-points) on 4 vCPUs (Intel Xeon 6975P-C).", "Our DFT code, r²SCAN single point with band energies, 5 runs (12 atoms, 72 k-points): from 12 s (bands at 10 k-points) to 38 s (bands at 87 k-points) on 4 vCPUs, summing to 1.9 min.", "Our DFT code, HSE06 single point with band energies (12 atoms, 54 k-points, bands at 8 k-points): 5.2 min on 16 vCPUs (AMD EPYC).", "Our DFT code, HSE06 single point (12 atoms, 54 k-points): 2.1 min on 16 vCPUs (AMD EPYC).", "Our DFT code, r²SCAN single point with band energies (12 atoms, 72 k-points, bands at 4 k-points): 17 s on 4 vCPUs (AMD EPYC).", "Our DFT code, r²SCAN DFPT Γ-point phonons, permittivity and Born charges with their ground state (12 atoms, 72 k-points, 270-point k-mesh for the density and further k-points of its own for the field's response): 3.3 min on 16 vCPUs (AMD EPYC).", "pydefect, finite-size charge corrections, 11 runs: 2 to 3 s each on 4 vCPUs, summing to 29 s.", "Our DFT code, HSE06 single point of the perfect supercell for the step to the valence-band top (48 atoms, 1 k-point): 17 s on 16 vCPUs (Intel Xeon).", "Our DFT code, HSE06 single point with band edges for the step to the valence-band top (12 atoms, 60 k-points): 36 s on 16 vCPUs (Intel Xeon).", "Its runs, timed or not, include those on the perfect crystal, and the semilocal search for the defect's structures."]}}